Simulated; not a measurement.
{"subject": "A step of wet etching: the Si–N bond of Si(OSiH₃)₂(NH₂)–NHSiH₃, attacked in water by F⁻, with 3 further water molecules", "context": "The cluster is a free molecule that stands for one site of silicon oxynitride, with no lattice to hold it. The etchant is met in ammonium fluoride and buffered HF. Clusters and etchants are crossed systematically, so this needn't be a workable etch, and one step's rate isn't a film's etch rate.", "cluster_smiles": "N[Si:1](O[SiH3])(O[SiH3])[NH:2][SiH3]", "etchant_smiles": "[F-:3]", "numbered_atoms": "1 is the centre, 2 leaves it, and 3 or an atom like it attacks. Protons on N, O, S and halogens are free to move, so the names are of the starting forms.", "total_charge": -1, "method": {"search": "A learned potential (OrbMol-v2), with a correction for the solvent that we fitted to DFT, searched at random for the complexes, intermediates and saddles, with protons passing directly or by way of the other molecules. It kept only paths on which the named etchant breaks the named bond, though a water may bind the centre too, and which leave the cluster's other bonds whole. So an attack by another of the molecules, on another bond or on a capping group may be faster. Most of that search ran on a quicker network that we taught to copy the potential, which then refined the lowest. All structures are closed shells, so no path by way of radicals, or of the solid's own electrons and holes, was searched.", "structures_and_vibrations": "B3LYP-D4 in PySCF, in a C-PCM continuum of water with SMD's radii (but at least 2 Å for metals), then converged the lowest candidates, followed each saddle downhill to both its ends by relaxations in short steps, and gave the vibrations, by differences of its forces. Its basis is def2-SVP on H to F, and def2-TZVP on heavier atoms without the main groups' f functions, with diffuse functions on N, chalcogens and halogens. Every structure, vibration and energy here is from DFT or beyond. ", "energies": "Final energies are single points by PySCF, in the def2-TZVPD basis with density fitting, in SMD's continuum of water at 25 °C, with SMD18's radii for Br and I and at least 2 Å for each metal. Elements past Kr have def2's scalar-relativistic core potentials, and there is no other relativity, no spin–orbit coupling and no counterpoise correction. The second continuum is C-PCM, with 1.2 times the van der Waals radii (1.32 Å for H, and at least 2.4 Å for metals) and no surface tensions. The values in a vacuum are on the same structures. There most ions with two or more negative charges don't bind their last electrons, which only the basis holds in. CCSD(T) is a composite estimate of its basis limit in a vacuum, with ωB97M-V's solvation energy added: Hartree–Fock in quadruple zeta, MP2's correlation extrapolated from triple and quadruple zeta (both by PySCF), and Psi4's DLPNO-CCSD(T) less its local MP2 in triple zeta, with its normal cut-offs, but for a tight one on pairs and looser ones on triples. The bases are jun-cc-pV(n+d)Z for H, B to F and Al to Cl, cc-pwCVnZ for the d block, and aug-cc-pwCVnZ less its highest diffuse shell for the heavier p block, with core potentials from Cu on. The d block's outer cores and the heavier p block's d shells are correlated, and other cores are frozen. On 14 small reactions of ours, the local approximation was 0.014 eV (0.6% of their mean size) from canonical CCSD(T) on average, and at most 0.04 eV (3%), and bound every complex a little too weakly.", "charges_and_bond_orders": "Charges, Wiberg's bond orders (both in intrinsic atomic orbitals) and frontier levels are ωB97M-V's in SMD. Atoms are numbered by their lines in that point's own structure, and angles are in degrees.", "free_energies": "A free energy adds to each method's energy the zero-point and thermal terms of a rigid rotor and harmonic oscillator, with Grimme's free-rotor entropy for soft modes, at 1 mol/L. Each state is the lowest arrangement that was found for it, with no symmetry number or entropy of conformers, so values are for one bond. Changes of conformer and of hydrogen bonds, the moves of protons away from an intermediate's centre or within the reactants' and products' complexes, and a metal's uptake of water are all taken to be fast.", "barriers_and_rates": "The barrier is the largest rise in free energy along the path, from the separate reactants, their complex, or any intermediate that is reached before that rise's top. B3LYP-D4, with estimated thermal terms, judges which minima off the path are so reached. But where such a minimum seemed deep enough to raise the barrier, and its way in lay within about 30 kJ/mol of that top, ωB97M-V at 25 °C settles it for all methods. Every method's barrier is along the path that is lowest by ωB97M-V, which needn't be its own lowest. Rates are Eyring's, with no tunnelling or recrossing. The continuum is that of pure water at 25 °C at every temperature, which is a rough stand-in for a hot or concentrated bath, and its own entropy is counted in the energy. Bringing molecules together costs a gas's entropy here, so a barrier from the separate reactants probably grows too fast with temperature, by roughly 15 kJ/mol in 100 K, and these rates give no reliable activation energy."}, "known_errors": "These calculations missed their check against measurements, in every method. On 31 measured rates of molecules in water, ωB97M-V's barriers are 13 kJ/mol (17%) off on average, which is over a hundredfold in rate. It orders 49 of 53 clearly different pairs of molecules' rates rightly, but its differences are about as far off as the measured ones are large. Against 19 etch rates of Si, Ge and their compounds, each taken as one site's barrier, it's 27 kJ/mol (30%) off, and orders only 16 of 21 clear pairs rightly, so it doesn't predict selectivities. Its 22 activation energies are 30 kJ/mol (51%) too low on average. No molecule tested an oxidation, fluoride's attack on Si, or any bond of Si or Ge but Si–O, and nothing tested HfO₂, ZrO₂, a low-k film or any III–V compound but AlN. For Si–N bonds, ωB97M-V's barriers are 38 kJ/mol (40%) too low on average against six etch rates of silicon nitride, and they wrongly make it faster than silica in dilute HF. In our own tests, three new searches in place of the one, with an earlier and less thorough way of following them up, moved 102 barriers by 4 kJ/mol (6%) on average, 13 of them by over 10, and by at most 26. Converging and vibrating the structures again in a triple-zeta basis on every atom moved 21 smaller cases' barriers by 1.2 kJ/mol (1.4%) on average, and by at most 4. The forces leave out the grid's response. Adding it, on a finer grid, moved 34 structures' free energies by 0.3 kJ/mol on average (0.4% of a typical barrier), and by at most 3.", "separate_reactants": {"about": "The zero of every level is the cluster alone at 1 mol/L, and the etchant together with its waters at 1 mol/L, each in the continuum.", "cluster": {"centre": "Si2", "centre's_charge": 1.84, "centre's_neighbours": [{"atoms": "Si2–N3", "group": "NH(Si), which leaves", "length_ang": 1.706, "bond_order": 0.78, "charge": -1.2, "hydrogen_bonds_accepted": 0}, {"atoms": "Si2–N1", "group": "NH₂", "length_ang": 1.695, "bond_order": 0.85, "charge": -1.05, "hydrogen_bonds_accepted": 0, "angle_from_the_leaving_atom": 111}, {"atoms": "Si2–O5", "group": "O(Si)", "length_ang": 1.646, "bond_order": 0.68, "charge": -1.02, "hydrogen_bonds_accepted": 0, "angle_from_the_leaving_atom": 103}, {"atoms": "Si2–O7", "group": "O(Si)", "length_ang": 1.642, "bond_order": 0.7, "charge": -1.02, "hydrogen_bonds_accepted": 0, "angle_from_the_leaving_atom": 114}], "highest_filled_eV": -9.885, "lowest_empty_eV": 0.832}, "etchant_with_its_waters": {"molecules": "F⁻ + 3 H₂O", "highest_filled_eV": -11.043, "imaginary_modes_counted_as_real_per_cm": ["44i"]}}, "mechanism": "associative: the centre takes a new group, and the bond breaks afterwards", "lowest_path_found": [{"point": "the reactants' complex", "molecules": "Si₄H₁₂N₂O₂ + F⁻ + 3 H₂O", "free_energy_at_25_C_kJ_per_mol": {"ωB97M-V": 32.3, "PBE0-D3(BJ)": 28.7, "r²SCAN-D4": 26.7, "LC-ωPBE-D3(BJ)": 35.4, "ωB97M-V in C-PCM": 37.0}, "energy_without_thermal_terms_by_ωB97M-V_kJ_per_mol": -39.7, "centre": "Si2", "centre's_charge": 1.84, "centre's_neighbours": [{"atoms": "Si2–N7", "group": "NH(Si), which leaves", "length_ang": 1.695, "bond_order": 0.81, "charge": -1.21, "hydrogen_bonds_accepted": 0}, {"atoms": "Si2–N1", "group": "NH₂", "length_ang": 1.712, "bond_order": 0.8, "charge": -1.02, "hydrogen_bonds_accepted": 1, "angle_from_the_leaving_atom": 111}, {"atoms": "Si2–O3", "group": "O(Si)", "length_ang": 1.65, "bond_order": 0.69, "charge": -1.01, "hydrogen_bonds_accepted": 1, "angle_from_the_leaving_atom": 113}, {"atoms": "Si2–O5", "group": "O(Si)", "length_ang": 1.639, "bond_order": 0.7, "charge": -1.01, "hydrogen_bonds_accepted": 0, "angle_from_the_leaving_atom": 106}]}, {"point": "saddle 1", "what": "Between the two ends of its descents, Si2–F9 forms.", "unstable_mode_per_cm": "75i", "that_mode_mostly_changes": ["Si2–F9"], "free_energy_at_25_C_kJ_per_mol": {"ωB97M-V": 40.1, "PBE0-D3(BJ)": 46.2, "r²SCAN-D4": 36.4, "LC-ωPBE-D3(BJ)": 48.7, "ωB97M-V in C-PCM": 43.5}, "energy_without_thermal_terms_by_ωB97M-V_kJ_per_mol": -35.5, "centre": "Si2", "centre's_charge": 1.82, "centre's_neighbours": [{"atoms": "Si2–N7", "group": "NH(Si), which leaves", "length_ang": 1.714, "bond_order": 0.77, "charge": -1.19, "hydrogen_bonds_accepted": 0}, {"atoms": "Si2–N1", "group": "NH₂", "length_ang": 1.724, "bond_order": 0.78, "charge": -1.01, "hydrogen_bonds_accepted": 1, "angle_from_the_leaving_atom": 121}, {"atoms": "Si2–O3", "group": "O(Si)", "length_ang": 1.672, "bond_order": 0.65, "charge": -1.02, "hydrogen_bonds_accepted": 0, "angle_from_the_leaving_atom": 100}, {"atoms": "Si2–O5", "group": "O(Si)", "length_ang": 1.647, "bond_order": 0.69, "charge": -1.01, "hydrogen_bonds_accepted": 0, "angle_from_the_leaving_atom": 115}, {"atoms": "Si2–F9", "group": "F", "length_ang": 2.442, "bond_order": 0.13, "charge": -0.67, "hydrogen_bonds_accepted": 2, "angle_from_the_leaving_atom": 80}]}, {"point": "intermediate 1", "what": "an adduct", "molecules": "Si₄H₁₂N₂O₂F⁻ + 3 H₂O", "free_energy_at_25_C_kJ_per_mol": {"ωB97M-V": 24.0, "PBE0-D3(BJ)": 31.1, "r²SCAN-D4": 19.1, "LC-ωPBE-D3(BJ)": 34.2, "ωB97M-V in C-PCM": 23.0}, "energy_without_thermal_terms_by_ωB97M-V_kJ_per_mol": -65.5, "centre": "Si2", "centre's_charge": 1.8, "centre's_neighbours": [{"atoms": "Si2–N7", "group": "NH(Si), which leaves", "length_ang": 1.737, "bond_order": 0.75, "charge": -1.18, "hydrogen_bonds_accepted": 0}, {"atoms": "Si2–N1", "group": "NH₂", "length_ang": 1.755, "bond_order": 0.72, "charge": -0.99, "hydrogen_bonds_accepted": 1, "angle_from_the_leaving_atom": 124}, {"atoms": "Si2–O3", "group": "O(Si)", "length_ang": 1.683, "bond_order": 0.64, "charge": -1.01, "hydrogen_bonds_accepted": 0, "angle_from_the_leaving_atom": 118}, {"atoms": "Si2–O5", "group": "O(Si)", "length_ang": 1.776, "bond_order": 0.51, "charge": -1.01, "hydrogen_bonds_accepted": 1, "angle_from_the_leaving_atom": 90}, {"atoms": "Si2–F9", "group": "F", "length_ang": 1.794, "bond_order": 0.42, "charge": -0.63, "hydrogen_bonds_accepted": 1, "angle_from_the_leaving_atom": 89}]}, {"point": "saddle 2", "what": "Between the two ends of its descents, H30 moves from O10 to N1.", "unstable_mode_per_cm": "444i", "that_mode_mostly_changes": ["O10–H30", "N1–H30"], "free_energy_at_25_C_kJ_per_mol": {"ωB97M-V": 49.2, "PBE0-D3(BJ)": 46.7, "r²SCAN-D4": 34.1, "LC-ωPBE-D3(BJ)": 53.5, "ωB97M-V in C-PCM": 50.3}, "energy_without_thermal_terms_by_ωB97M-V_kJ_per_mol": -30.9, "centre": "Si2", "centre's_charge": 1.84, "centre's_neighbours": [{"atoms": "Si2–N7", "group": "NH(Si), which leaves", "length_ang": 1.725, "bond_order": 0.78, "charge": -1.17, "hydrogen_bonds_accepted": 0}, {"atoms": "Si2–N1", "group": "NH₃", "length_ang": 1.824, "bond_order": 0.58, "charge": -0.85, "hydrogen_bonds_accepted": 0, "angle_from_the_leaving_atom": 121}, {"atoms": "Si2–O3", "group": "O(Si)", "length_ang": 1.748, "bond_order": 0.54, "charge": -1.04, "hydrogen_bonds_accepted": 0, "angle_from_the_leaving_atom": 92}, {"atoms": "Si2–O5", "group": "O(Si)", "length_ang": 1.673, "bond_order": 0.67, "charge": -1.0, "hydrogen_bonds_accepted": 0, "angle_from_the_leaving_atom": 124}, {"atoms": "Si2–F9", "group": "F", "length_ang": 1.768, "bond_order": 0.44, "charge": -0.63, "hydrogen_bonds_accepted": 1, "angle_from_the_leaving_atom": 90}], "other_changing_bonds": [{"atoms": "N1–H30", "length_ang": 1.185, "bond_order": 0.55}, {"atoms": "O10–H30", "length_ang": 1.357, "bond_order": 0.32}]}, {"point": "intermediate 2", "what": "an adduct", "molecules": "Si₄H₁₃N₂O₂F + OH⁻ + 2 H₂O", "free_energy_at_25_C_kJ_per_mol": {"ωB97M-V": 41.3, "PBE0-D3(BJ)": 42.6, "r²SCAN-D4": 29.2, "LC-ωPBE-D3(BJ)": 48.5, "ωB97M-V in C-PCM": 42.6}, "energy_without_thermal_terms_by_ωB97M-V_kJ_per_mol": -45.4, "centre": "Si2", "centre's_charge": 1.83, "centre's_neighbours": [{"atoms": "Si2–N7", "group": "NH(Si), which leaves", "length_ang": 1.719, "bond_order": 0.79, "charge": -1.18, "hydrogen_bonds_accepted": 0}, {"atoms": "Si2–N1", "group": "NH₃", "length_ang": 1.937, "bond_order": 0.47, "charge": -0.78, "hydrogen_bonds_accepted": 0, "angle_from_the_leaving_atom": 92}, {"atoms": "Si2–O3", "group": "O(Si)", "length_ang": 1.681, "bond_order": 0.65, "charge": -1.01, "hydrogen_bonds_accepted": 1, "angle_from_the_leaving_atom": 122}, {"atoms": "Si2–O5", "group": "O(Si)", "length_ang": 1.671, "bond_order": 0.67, "charge": -1.02, "hydrogen_bonds_accepted": 0, "angle_from_the_leaving_atom": 123}, {"atoms": "Si2–F9", "group": "F", "length_ang": 1.749, "bond_order": 0.45, "charge": -0.61, "hydrogen_bonds_accepted": 0, "angle_from_the_leaving_atom": 90}]}, {"point": "saddle 3", "what": "Between the two ends of its descents, Si2–O10 forms and H29 moves from O10 to O12.", "unstable_mode_per_cm": "90i", "that_mode_mostly_changes": ["Si2–O10"], "free_energy_at_25_C_kJ_per_mol": {"ωB97M-V": 82.2, "PBE0-D3(BJ)": 88.0, "r²SCAN-D4": 73.0, "LC-ωPBE-D3(BJ)": 89.3, "ωB97M-V in C-PCM": 86.6}, "energy_without_thermal_terms_by_ωB97M-V_kJ_per_mol": -6.3, "centre": "Si2", "centre's_charge": 1.82, "centre's_neighbours": [{"atoms": "Si2–N7", "group": "NH(Si), which leaves", "length_ang": 1.755, "bond_order": 0.72, "charge": -1.17, "hydrogen_bonds_accepted": 0}, {"atoms": "Si2–N1", "group": "NH₃", "length_ang": 1.918, "bond_order": 0.5, "charge": -0.76, "hydrogen_bonds_accepted": 0, "angle_from_the_leaving_atom": 158}, {"atoms": "Si2–O3", "group": "O(Si)", "length_ang": 1.728, "bond_order": 0.56, "charge": -1.03, "hydrogen_bonds_accepted": 0, "angle_from_the_leaving_atom": 90}, {"atoms": "Si2–O5", "group": "O(Si)", "length_ang": 1.691, "bond_order": 0.62, "charge": -1.03, "hydrogen_bonds_accepted": 0, "angle_from_the_leaving_atom": 107}, {"atoms": "Si2–F9", "group": "F", "length_ang": 1.703, "bond_order": 0.51, "charge": -0.64, "hydrogen_bonds_accepted": 0, "angle_from_the_leaving_atom": 91}, {"atoms": "Si2–O10", "group": "OH₂", "length_ang": 2.628, "bond_order": 0.12, "charge": -0.81, "hydrogen_bonds_accepted": 0, "angle_from_the_leaving_atom": 83}]}, {"point": "intermediate 3", "what": "an adduct", "molecules": "Si₄H₁₄N₂O₃F⁻ + 2 H₂O", "free_energy_at_25_C_kJ_per_mol": {"ωB97M-V": 23.3, "PBE0-D3(BJ)": 35.6, "r²SCAN-D4": 20.6, "LC-ωPBE-D3(BJ)": 31.6, "ωB97M-V in C-PCM": 26.0}, "energy_without_thermal_terms_by_ωB97M-V_kJ_per_mol": -76.4, "centre": "Si2", "centre's_charge": 1.79, "centre's_neighbours": [{"atoms": "Si2–N7", "group": "NH(Si), which leaves", "length_ang": 1.817, "bond_order": 0.61, "charge": -1.18, "hydrogen_bonds_accepted": 0}, {"atoms": "Si2–N1", "group": "NH₃", "length_ang": 2.035, "bond_order": 0.39, "charge": -0.74, "hydrogen_bonds_accepted": 0, "angle_from_the_leaving_atom": 88}, {"atoms": "Si2–O3", "group": "O(Si)", "length_ang": 1.765, "bond_order": 0.54, "charge": -1.02, "hydrogen_bonds_accepted": 0, "angle_from_the_leaving_atom": 95}, {"atoms": "Si2–O5", "group": "O(Si)", "length_ang": 1.778, "bond_order": 0.5, "charge": -1.0, "hydrogen_bonds_accepted": 1, "angle_from_the_leaving_atom": 91}, {"atoms": "Si2–F9", "group": "F", "length_ang": 1.739, "bond_order": 0.47, "charge": -0.66, "hydrogen_bonds_accepted": 0, "angle_from_the_leaving_atom": 90}, {"atoms": "Si2–O10", "group": "OH", "length_ang": 1.774, "bond_order": 0.56, "charge": -0.9, "hydrogen_bonds_accepted": 1, "angle_from_the_leaving_atom": 174}]}, {"point": "saddle 4", "what": "Between the two ends of its descents, H30 moves from O11 to N7.", "unstable_mode_per_cm": "985i", "that_mode_mostly_changes": ["O11–H30", "N7–H30"], "free_energy_at_25_C_kJ_per_mol": {"ωB97M-V": 46.2, "PBE0-D3(BJ)": 50.3, "r²SCAN-D4": 30.8, "LC-ωPBE-D3(BJ)": 51.1, "ωB97M-V in C-PCM": 49.8}, "energy_without_thermal_terms_by_ωB97M-V_kJ_per_mol": -40.7, "note": "By ωB97M-V, with the thermal terms, it lies under a neighbouring minimum, and so is no barrier from that side.", "centre": "Si2", "centre's_charge": 1.79, "centre's_neighbours": [{"atoms": "Si2–N7", "group": "NH₂(Si), which leaves", "length_ang": 1.899, "bond_order": 0.52, "charge": -1.03, "hydrogen_bonds_accepted": 0}, {"atoms": "Si2–N1", "group": "NH₃", "length_ang": 1.996, "bond_order": 0.42, "charge": -0.75, "hydrogen_bonds_accepted": 0, "angle_from_the_leaving_atom": 90}, {"atoms": "Si2–O3", "group": "O(Si)", "length_ang": 1.753, "bond_order": 0.56, "charge": -1.02, "hydrogen_bonds_accepted": 0, "angle_from_the_leaving_atom": 177}, {"atoms": "Si2–O5", "group": "O(Si)", "length_ang": 1.75, "bond_order": 0.53, "charge": -1.03, "hydrogen_bonds_accepted": 0, "angle_from_the_leaving_atom": 88}, {"atoms": "Si2–F9", "group": "F", "length_ang": 1.76, "bond_order": 0.45, "charge": -0.62, "hydrogen_bonds_accepted": 1, "angle_from_the_leaving_atom": 88}, {"atoms": "Si2–O10", "group": "OH", "length_ang": 1.744, "bond_order": 0.61, "charge": -0.95, "hydrogen_bonds_accepted": 0, "angle_from_the_leaving_atom": 89}], "other_changing_bonds": [{"atoms": "N7–H30", "length_ang": 1.247, "bond_order": 0.48}, {"atoms": "O11–H30", "length_ang": 1.277, "bond_order": 0.38}]}, {"point": "intermediate 4", "what": "an adduct", "molecules": "Si₄H₁₅N₂O₃F + OH⁻ + H₂O", "free_energy_at_25_C_kJ_per_mol": {"ωB97M-V": 47.8, "PBE0-D3(BJ)": 53.2, "r²SCAN-D4": 38.7, "LC-ωPBE-D3(BJ)": 51.8, "ωB97M-V in C-PCM": 50.6}, "energy_without_thermal_terms_by_ωB97M-V_kJ_per_mol": -50.2, "centre": "Si2", "centre's_charge": 1.81, "centre's_neighbours": [{"atoms": "Si2–N7", "group": "NH₂(Si), which leaves", "length_ang": 1.965, "bond_order": 0.44, "charge": -0.96, "hydrogen_bonds_accepted": 0}, {"atoms": "Si2–N1", "group": "NH₃", "length_ang": 1.962, "bond_order": 0.45, "charge": -0.76, "hydrogen_bonds_accepted": 0, "angle_from_the_leaving_atom": 89}, {"atoms": "Si2–O3", "group": "O(Si)", "length_ang": 1.735, "bond_order": 0.58, "charge": -1.02, "hydrogen_bonds_accepted": 0, "angle_from_the_leaving_atom": 90}, {"atoms": "Si2–O5", "group": "O(Si)", "length_ang": 1.751, "bond_order": 0.54, "charge": -1.02, "hydrogen_bonds_accepted": 0, "angle_from_the_leaving_atom": 85}, {"atoms": "Si2–F9", "group": "F", "length_ang": 1.72, "bond_order": 0.49, "charge": -0.64, "hydrogen_bonds_accepted": 0, "angle_from_the_leaving_atom": 175}, {"atoms": "Si2–O10", "group": "OH", "length_ang": 1.755, "bond_order": 0.58, "charge": -0.91, "hydrogen_bonds_accepted": 1, "angle_from_the_leaving_atom": 90}]}, {"point": "saddle 5", "what": "Between the two ends of its descents, H21 moves from O10 to O12.", "unstable_mode_per_cm": "834i", "that_mode_mostly_changes": ["O10–H21", "O12–H21"], "free_energy_at_25_C_kJ_per_mol": {"ωB97M-V": 54.9, "PBE0-D3(BJ)": 60.2, "r²SCAN-D4": 39.2, "LC-ωPBE-D3(BJ)": 59.0, "ωB97M-V in C-PCM": 64.2}, "energy_without_thermal_terms_by_ωB97M-V_kJ_per_mol": -28.4, "note": "By ωB97M-V, with the thermal terms, it lies under a neighbouring minimum, and so is no barrier from that side.", "centre": "Si2", "centre's_charge": 1.8, "centre's_neighbours": [{"atoms": "Si2–N7", "group": "NH₂(Si), which leaves", "length_ang": 2.031, "bond_order": 0.39, "charge": -0.93, "hydrogen_bonds_accepted": 0}, {"atoms": "Si2–N1", "group": "NH₃", "length_ang": 2.025, "bond_order": 0.4, "charge": -0.74, "hydrogen_bonds_accepted": 0, "angle_from_the_leaving_atom": 87}, {"atoms": "Si2–O3", "group": "O(Si)", "length_ang": 1.745, "bond_order": 0.57, "charge": -1.03, "hydrogen_bonds_accepted": 0, "angle_from_the_leaving_atom": 172}, {"atoms": "Si2–O5", "group": "O(Si)", "length_ang": 1.741, "bond_order": 0.55, "charge": -1.01, "hydrogen_bonds_accepted": 0, "angle_from_the_leaving_atom": 87}, {"atoms": "Si2–F9", "group": "F", "length_ang": 1.737, "bond_order": 0.47, "charge": -0.66, "hydrogen_bonds_accepted": 0, "angle_from_the_leaving_atom": 84}, {"atoms": "Si2–O10", "group": "O", "length_ang": 1.682, "bond_order": 0.69, "charge": -1.02, "hydrogen_bonds_accepted": 2, "angle_from_the_leaving_atom": 90}], "other_changing_bonds": [{"atoms": "O10–H21", "length_ang": 1.236, "bond_order": 0.41}, {"atoms": "O12–H21", "length_ang": 1.191, "bond_order": 0.46}]}, {"point": "intermediate 5", "what": "an adduct", "molecules": "Si₄H₁₄N₂O₃F⁻ + 2 H₂O", "free_energy_at_25_C_kJ_per_mol": {"ωB97M-V": 58.0, "PBE0-D3(BJ)": 64.9, "r²SCAN-D4": 45.1, "LC-ωPBE-D3(BJ)": 63.7, "ωB97M-V in C-PCM": 68.1}, "energy_without_thermal_terms_by_ωB97M-V_kJ_per_mol": -31.9, "centre": "Si2", "centre's_charge": 1.79, "centre's_neighbours": [{"atoms": "Si2–N7", "group": "NH₂(Si), which leaves", "length_ang": 2.058, "bond_order": 0.37, "charge": -0.93, "hydrogen_bonds_accepted": 0}, {"atoms": "Si2–N1", "group": "NH₃", "length_ang": 2.031, "bond_order": 0.39, "charge": -0.74, "hydrogen_bonds_accepted": 0, "angle_from_the_leaving_atom": 87}, {"atoms": "Si2–O3", "group": "O(Si)", "length_ang": 1.751, "bond_order": 0.56, "charge": -1.03, "hydrogen_bonds_accepted": 0, "angle_from_the_leaving_atom": 171}, {"atoms": "Si2–O5", "group": "O(Si)", "length_ang": 1.747, "bond_order": 0.54, "charge": -1.01, "hydrogen_bonds_accepted": 0, "angle_from_the_leaving_atom": 87}, {"atoms": "Si2–F9", "group": "F", "length_ang": 1.743, "bond_order": 0.47, "charge": -0.66, "hydrogen_bonds_accepted": 0, "angle_from_the_leaving_atom": 82}, {"atoms": "Si2–O10", "group": "O", "length_ang": 1.662, "bond_order": 0.74, "charge": -1.07, "hydrogen_bonds_accepted": 2, "angle_from_the_leaving_atom": 90}]}, {"point": "saddle 6", "what": "Between the two ends of its descents, Si2–N7 breaks.", "unstable_mode_per_cm": "102i", "that_mode_mostly_changes": ["Si2–N7"], "free_energy_at_25_C_kJ_per_mol": {"ωB97M-V": 58.4, "PBE0-D3(BJ)": 67.9, "r²SCAN-D4": 46.7, "LC-ωPBE-D3(BJ)": 69.3, "ωB97M-V in C-PCM": 66.9}, "energy_without_thermal_terms_by_ωB97M-V_kJ_per_mol": -24.5, "centre": "Si2", "centre's_charge": 1.82, "centre's_neighbours": [{"atoms": "Si2–N7", "group": "NH₂(Si), which leaves", "length_ang": 2.529, "bond_order": 0.17, "charge": -0.98, "hydrogen_bonds_accepted": 0}, {"atoms": "Si2–N1", "group": "NH₃", "length_ang": 2.02, "bond_order": 0.4, "charge": -0.74, "hydrogen_bonds_accepted": 0, "angle_from_the_leaving_atom": 83}, {"atoms": "Si2–O3", "group": "O(Si)", "length_ang": 1.713, "bond_order": 0.59, "charge": -1.03, "hydrogen_bonds_accepted": 0, "angle_from_the_leaving_atom": 169}, {"atoms": "Si2–O5", "group": "O(Si)", "length_ang": 1.733, "bond_order": 0.58, "charge": -1.01, "hydrogen_bonds_accepted": 0, "angle_from_the_leaving_atom": 87}, {"atoms": "Si2–F9", "group": "F", "length_ang": 1.713, "bond_order": 0.5, "charge": -0.63, "hydrogen_bonds_accepted": 0, "angle_from_the_leaving_atom": 77}, {"atoms": "Si2–O10", "group": "O", "length_ang": 1.632, "bond_order": 0.82, "charge": -1.07, "hydrogen_bonds_accepted": 2, "angle_from_the_leaving_atom": 84}]}, {"point": "the products' complex", "molecules": "Si₃H₉NO₃F⁻ + SiH₅N + 2 H₂O", "free_energy_at_25_C_kJ_per_mol": {"ωB97M-V": 6.7, "PBE0-D3(BJ)": 12.7, "r²SCAN-D4": -4.3, "LC-ωPBE-D3(BJ)": 16.3, "ωB97M-V in C-PCM": 12.6}, "energy_without_thermal_terms_by_ωB97M-V_kJ_per_mol": -78.7, "centre": "Si2", "centre's_charge": 1.84, "centre's_neighbours": [{"atoms": "Si2–N7", "group": "NH₂(Si), which leaves", "length_ang": 3.974, "bond_order": 0, "charge": -1.01, "hydrogen_bonds_accepted": 1}, {"atoms": "Si2–N1", "group": "NH₃", "length_ang": 2.018, "bond_order": 0.38, "charge": -0.76, "hydrogen_bonds_accepted": 0}, {"atoms": "Si2–O3", "group": "O(Si)", "length_ang": 1.682, "bond_order": 0.64, "charge": -1.03, "hydrogen_bonds_accepted": 0}, {"atoms": "Si2–O5", "group": "O(Si)", "length_ang": 1.688, "bond_order": 0.62, "charge": -1.02, "hydrogen_bonds_accepted": 1}, {"atoms": "Si2–F9", "group": "F", "length_ang": 1.752, "bond_order": 0.46, "charge": -0.63, "hydrogen_bonds_accepted": 0}, {"atoms": "Si2–O10", "group": "O", "length_ang": 1.597, "bond_order": 0.95, "charge": -1.09, "hydrogen_bonds_accepted": 2}]}], "barrier": {"at_25_C_kJ_per_mol": {"ωB97M-V": 82.2, "PBE0-D3(BJ)": 88.0, "r²SCAN-D4": 73.0, "LC-ωPBE-D3(BJ)": 89.3, "ωB97M-V in C-PCM": 86.6}, "range_over_the_methods_kJ_per_mol": 16.3, "that_range_as_percent_of_ωB97M-V's_barrier": 20, "by_ωB97M-V_it_runs": "from the separate reactants to saddle 3", "its_parts_by_ωB97M-V_kJ_per_mol": {"energy_in_a_vacuum": -63.0, "the_continuum": 56.7, "zero_point_energy": 18.3, "thermal_enthalpy": -8.8, "minus_T_times_entropy": 79.0}, "the_same_rise_by_the_structures'_B3LYP-D4_kJ_per_mol": 105.7}, "rates": [{"celsius": 25, "barrier_by_ωB97M-V_kJ_per_mol": 82.2, "log10_of_the_rate_per_second_with_1_mol_per_L_of_etchant": {"ωB97M-V": -1.6, "PBE0-D3(BJ)": -2.6, "r²SCAN-D4": 0.0, "LC-ωPBE-D3(BJ)": -2.9, "ωB97M-V in C-PCM": -2.4}, "log10_of_the_dilute_rate_constant_from_the_separate_reactants_by_ωB97M-V_L_per_mol_s": -1.6}, {"celsius": 80, "barrier_by_ωB97M-V_kJ_per_mol": 95.6, "log10_of_the_rate_per_second_with_1_mol_per_L_of_etchant": {"ωB97M-V": -1.3, "PBE0-D3(BJ)": -2.1, "r²SCAN-D4": 0.1, "LC-ωPBE-D3(BJ)": -2.3, "ωB97M-V in C-PCM": -1.9}}], "another_path": {"mechanism": "associative: the centre takes a new group, and the bond breaks afterwards", "points": ["the reactants' complex", "saddle 1", "intermediate 1", {"point": "saddle 7", "what": "Between the two ends of its descents, H30 moves from O12 to N7.", "unstable_mode_per_cm": "965i", "that_mode_mostly_changes": ["O12–H30", "N7–H30"], "free_energy_at_25_C_kJ_per_mol": {"ωB97M-V": 74.2, "PBE0-D3(BJ)": 75.2, "r²SCAN-D4": 59.5, "LC-ωPBE-D3(BJ)": 79.2, "ωB97M-V in C-PCM": 74.8}, "energy_without_thermal_terms_by_ωB97M-V_kJ_per_mol": -6.1, "centre": "Si2", "centre's_charge": 1.8, "centre's_neighbours": [{"atoms": "Si2–N7", "group": "NH₂(Si), which leaves", "length_ang": 1.908, "bond_order": 0.5, "charge": -1.03, "hydrogen_bonds_accepted": 0}, {"atoms": "Si2–N1", "group": "NH₂", "length_ang": 1.713, "bond_order": 0.84, "charge": -1.03, "hydrogen_bonds_accepted": 0, "angle_from_the_leaving_atom": 92}, {"atoms": "Si2–O3", "group": "O(Si)", "length_ang": 1.68, "bond_order": 0.65, "charge": -1.01, "hydrogen_bonds_accepted": 1, "angle_from_the_leaving_atom": 92}, {"atoms": "Si2–O5", "group": "O(Si)", "length_ang": 1.697, "bond_order": 0.61, "charge": -1.0, "hydrogen_bonds_accepted": 1, "angle_from_the_leaving_atom": 88}, {"atoms": "Si2–F9", "group": "F", "length_ang": 1.758, "bond_order": 0.45, "charge": -0.64, "hydrogen_bonds_accepted": 0, "angle_from_the_leaving_atom": 177}], "other_changing_bonds": [{"atoms": "N7–H30", "length_ang": 1.242, "bond_order": 0.48}, {"atoms": "O12–H30", "length_ang": 1.289, "bond_order": 0.37}]}, {"point": "intermediate 6", "what": "an adduct", "molecules": "Si₄H₁₃N₂O₂F + OH⁻ + 2 H₂O", "free_energy_at_25_C_kJ_per_mol": {"ωB97M-V": 67.0, "PBE0-D3(BJ)": 68.0, "r²SCAN-D4": 56.9, "LC-ωPBE-D3(BJ)": 72.2, "ωB97M-V in C-PCM": 71.4}, "energy_without_thermal_terms_by_ωB97M-V_kJ_per_mol": -15.6, "centre": "Si2", "centre's_charge": 1.83, "centre's_neighbours": [{"atoms": "Si2–N7", "group": "NH₂(Si), which leaves", "length_ang": 1.967, "bond_order": 0.44, "charge": -0.96, "hydrogen_bonds_accepted": 0}, {"atoms": "Si2–N1", "group": "NH₂", "length_ang": 1.725, "bond_order": 0.8, "charge": -1.01, "hydrogen_bonds_accepted": 1, "angle_from_the_leaving_atom": 90}, {"atoms": "Si2–O3", "group": "O(Si)", "length_ang": 1.671, "bond_order": 0.66, "charge": -1.01, "hydrogen_bonds_accepted": 0, "angle_from_the_leaving_atom": 88}, {"atoms": "Si2–O5", "group": "O(Si)", "length_ang": 1.667, "bond_order": 0.66, "charge": -1.02, "hydrogen_bonds_accepted": 0, "angle_from_the_leaving_atom": 87}, {"atoms": "Si2–F9", "group": "F", "length_ang": 1.732, "bond_order": 0.48, "charge": -0.63, "hydrogen_bonds_accepted": 0, "angle_from_the_leaving_atom": 179}]}, {"point": "saddle 8", "what": "Between the two ends of its descents, Si2–N7 breaks.", "unstable_mode_per_cm": "106i", "that_mode_mostly_changes": ["Si2–N7"], "free_energy_at_25_C_kJ_per_mol": {"ωB97M-V": 86.6, "PBE0-D3(BJ)": 89.2, "r²SCAN-D4": 78.1, "LC-ωPBE-D3(BJ)": 96.0, "ωB97M-V in C-PCM": 91.7}, "energy_without_thermal_terms_by_ωB97M-V_kJ_per_mol": 13.9, "centre": "Si2", "centre's_charge": 1.91, "centre's_neighbours": [{"atoms": "Si2–N7", "group": "NH₂(Si), which leaves", "length_ang": 2.588, "bond_order": 0.15, "charge": -1.01, "hydrogen_bonds_accepted": 0}, {"atoms": "Si2–N1", "group": "NH₂", "length_ang": 1.704, "bond_order": 0.82, "charge": -1.02, "hydrogen_bonds_accepted": 1, "angle_from_the_leaving_atom": 80}, {"atoms": "Si2–O3", "group": "O(Si)", "length_ang": 1.629, "bond_order": 0.71, "charge": -1.01, "hydrogen_bonds_accepted": 0, "angle_from_the_leaving_atom": 82}, {"atoms": "Si2–O5", "group": "O(Si)", "length_ang": 1.625, "bond_order": 0.72, "charge": -1.01, "hydrogen_bonds_accepted": 0, "angle_from_the_leaving_atom": 79}, {"atoms": "Si2–F9", "group": "F", "length_ang": 1.652, "bond_order": 0.57, "charge": -0.61, "hydrogen_bonds_accepted": 0, "angle_from_the_leaving_atom": 177}]}, "the products' complex"], "barrier_at_25_C_kJ_per_mol": {"ωB97M-V": 86.6, "PBE0-D3(BJ)": 89.2, "r²SCAN-D4": 78.1, "LC-ωPBE-D3(BJ)": 96.0, "ωB97M-V in C-PCM": 91.7}}, "net_reaction": {"about": "That bond's reaction with the neutral reagent, between separate molecules in the continuum with no explicit water, each at 1 mol/L but for water, which is pure. Against eight measured equilibria, ωB97M-V's net reactions are 28 kJ/mol (109%) too favourable for the four in which HF replaces a borate's OH, and 6 (47%) off on average for the rest. Against the NBS tables (Wagman et al., J. Phys. Chem. Ref. Data 11, Suppl. 2, 1982), ωB97M-V in SMD hydrates a lone HF 14 kJ/mol (43%) too weakly, and a water 4 kJ/mol (16%) too strongly, which by itself makes the side with HF too high.", "smiles": "F + N[Si](N[SiH3])(O[SiH3])O[SiH3] >> N[SiH3] + N[Si](F)(O[SiH3])O[SiH3]", "free_energy_at_25_C_kJ_per_mol": {"ωB97M-V": -71.6, "PBE0-D3(BJ)": -66.9, "r²SCAN-D4": -76.5, "LC-ωPBE-D3(BJ)": -64.8, "CCSD(T)": -72.2, "ωB97M-V in C-PCM": -73.5}, "energy_without_thermal_terms_by_ωB97M-V_kJ_per_mol": -61.8}, "other_saddles_or_held_points": {"about": "These are the structures' own B3LYP-D4 energies, with no thermal terms, above the reactants' complex. None is on the paths above.", "list": [{"between": ["intermediate 4", "an adduct"], "is_a_saddle": true, "energy_kJ_per_mol": 41.8, "changing_bonds_ang": ["N–H 1.33", "O–H 1.19"]}, {"between": ["intermediate 3", "an adduct"], "is_a_saddle": true, "energy_kJ_per_mol": 42.6, "changing_bonds_ang": ["Si–F 2.53"]}, {"between": ["the products' complex", "an adduct"], "is_a_saddle": true, "energy_kJ_per_mol": 43.7, "changing_bonds_ang": ["Si–N 2.47"]}, {"between": ["the products' complex", "intermediate 4"], "is_a_saddle": true, "energy_kJ_per_mol": 43.8, "changing_bonds_ang": ["Si–N 2.53"]}, {"between": ["the reactants' complex", "an adduct"], "is_a_saddle": true, "energy_kJ_per_mol": 45.3, "changing_bonds_ang": ["Si–O 2.33"]}, {"between": ["an adduct", "an adduct"], "is_a_saddle": true, "energy_kJ_per_mol": 70.5, "changing_bonds_ang": ["N–H 1.19", "F–H 1.05", "O–H 1.36", "O–H 1.53", "O–H 1.33", "O–H 1.03"]}]}, "starts_in_the_search": 8826, "series": ["Si–NHSiH₃, with NH₂ or OSiH₃ on the centre, in which what changes is the number of OSiH₃ groups on the centre", "Si(OSiH₃)₂(NH₂)–NHSiH₃ with each etchant"], "structures_ang": {"the separate cluster": ["N -2.306 1.366 0.286", "Si -0.895 0.457 0.051", "N -1.250 -1.200 -0.150", "Si -0.404 -2.537 0.558", "O 0.185 0.458 1.293", "Si 1.678 0.960 1.764", "O -0.136 1.143 -1.232", "Si 0.898 0.785 -2.461", "H -2.970 1.105 1.011", "H -2.308 2.371 0.128", "H -2.029 -1.437 -0.765", "H -0.885 -3.776 -0.101", "H -0.645 -2.656 2.021", "H 1.062 -2.414 0.361", "H 2.256 -0.073 2.655", "H 2.553 1.147 0.580", "H 1.569 2.243 2.499", "H 1.756 1.967 -2.706", "H 1.743 -0.380 -2.103", "H 0.127 0.470 -3.688"], "the reactants' complex": ["N -1.329 -0.098 1.707", "Si -0.831 0.174 0.092", "O -1.195 -1.218 -0.715", "Si -2.235 -1.650 -1.929", "O -1.619 1.375 -0.697", "Si -2.747 2.569 -0.677", "N 0.814 0.578 0.014", "Si 1.521 1.896 -0.851", "F 2.543 -1.448 1.088", "O 0.712 -1.794 2.963", "O 1.215 -2.963 -0.605", "O 4.734 -0.061 1.161", "H -1.226 0.674 2.366", "H -2.228 -0.556 1.858", "H -1.870 -0.957 -3.188", "H -3.625 -1.293 -1.556", "H -2.115 -3.113 -2.106", "H -3.894 2.168 -1.526", "H -3.215 2.805 0.711", "H -2.139 3.807 -1.216", "H 1.476 -0.097 0.431", "H 2.984 1.865 -0.604", "H 1.291 1.819 -2.319", "H 0.984 3.204 -0.396", "H -0.022 -1.267 2.574", "H 1.442 -1.686 2.302", "H 0.381 -2.467 -0.674", "H 1.760 -2.419 0.022", "H 3.886 -0.587 1.124", "H 4.547 0.737 0.645"], "saddle 1": ["N 1.352 -1.278 0.918", "Si 0.332 0.099 0.735", "O 0.028 0.499 2.330", "Si -1.296 0.632 3.288", "O -1.178 -0.278 0.196", "Si -2.030 -0.213 -1.206", "N 0.950 1.590 0.157", "Si 1.099 3.049 1.062", "F 0.806 -0.493 -1.587", "O 0.991 1.248 -3.491", "O 0.604 -2.942 -2.367", "O -0.091 -3.657 0.283", "H 1.864 -1.318 1.799", "H 1.983 -1.467 0.142", "H -1.914 -0.697 3.529", "H -0.860 1.205 4.584", "H -2.315 1.527 2.683", "H -1.674 0.971 -2.023", "H -1.895 -1.448 -2.010", "H -3.458 -0.086 -0.813", "H 1.261 1.610 -0.812", "H 1.601 4.100 0.139", "H 2.052 2.940 2.199", "H -0.197 3.506 1.630", "H 0.134 1.696 -3.500", "H 0.907 0.569 -2.764", "H -0.151 -2.974 -2.973", "H 0.671 -1.981 -2.093", "H 0.353 -2.850 0.646", "H 0.070 -3.557 -0.681"], "intermediate 1": ["N -1.286 -0.892 0.744", "Si -0.422 0.426 -0.030", "O -1.256 1.349 -1.164", "Si -2.168 2.706 -1.093", "O 0.212 -0.660 -1.284", "Si -0.129 -0.730 -2.881", "N 1.195 0.901 0.387", "Si 2.632 0.577 -0.501", "F -1.027 1.488 1.283", "O 1.171 -3.044 -0.136", "O -0.028 0.622 3.734", "O 0.495 -1.970 2.537", "H -2.084 -0.632 1.322", "H -1.537 -1.677 0.146", "H -1.409 3.861 -0.549", "H -2.578 3.032 -2.482", "H -3.396 2.514 -0.280", "H -1.568 -0.999 -3.141", "H 0.255 0.502 -3.617", "H 0.654 -1.859 -3.451", "H 1.293 1.557 1.159", "H 2.562 0.969 -1.934", "H 3.088 -0.836 -0.458", "H 3.712 1.396 0.120", "H 1.087 -2.839 0.814", "H 0.866 -2.217 -0.573", "H -0.411 0.999 2.916", "H 0.237 -0.281 3.464", "H -0.200 -1.608 1.900", "H 0.040 -2.655 3.048"], "saddle 2": ["N 0.142 -1.768 -0.333", "Si -0.542 -0.338 0.571", "O 0.923 -0.221 1.518", "Si 2.004 0.988 1.682", "O -0.254 1.143 -0.151", "Si -1.059 2.195 -1.116", "N -1.499 -0.545 1.991", "Si -0.902 -0.579 3.609", "F -1.985 -0.538 -0.432", "O 0.865 -1.083 -2.670", "O -1.778 -1.263 -3.156", "O 2.187 1.206 -2.529", "H -0.557 -2.496 -0.502", "H 0.926 -2.200 0.161", "H 2.993 0.572 2.711", "H 1.392 2.266 2.129", "H 2.753 1.254 0.423", "H -1.226 1.681 -2.496", "H -0.260 3.444 -1.168", "H -2.398 2.517 -0.560", "H 2.261 1.387 -1.580", "H 0.029 -1.703 3.890", "H -0.229 0.676 4.033", "H -2.087 -0.761 4.494", "H -2.499 -0.689 1.867", "H 1.416 -1.785 -3.047", "H -2.048 -1.010 -2.254", "H -0.783 -1.217 -3.097", "H 1.692 0.330 -2.578", "H 0.525 -1.460 -1.411"], "intermediate 2": ["N 0.965 -1.360 -0.263", "Si 0.232 0.419 -0.487", "O -1.059 -0.255 -1.324", "Si -2.164 0.439 -2.339", "O 1.561 0.786 -1.430", "Si 2.082 2.150 -2.186", "N 0.196 0.674 1.213", "Si -0.358 2.094 2.024", "F -0.421 2.022 -0.737", "O 1.103 -1.514 3.228", "O -0.307 -2.979 1.639", "O -2.402 -2.337 0.209", "H 0.449 -1.990 0.408", "H 1.931 -1.312 0.074", "H -1.498 1.229 -3.400", "H -3.125 1.297 -1.605", "H -2.912 -0.679 -2.966", "H 2.281 3.265 -1.227", "H 3.387 1.825 -2.812", "H 1.143 2.584 -3.250", "H -1.625 -2.641 0.783", "H -1.790 2.404 1.775", "H 0.424 3.315 1.698", "H -0.203 1.842 3.482", "H 2.031 -1.657 2.992", "H 0.525 -0.068 1.837", "H -0.026 -3.902 1.563", "H 0.575 -2.149 2.623", "H -1.999 -1.656 -0.359", "H 1.004 -1.844 -1.163"], "saddle 3": ["N -0.456 -1.159 1.826", "Si 0.658 0.095 0.896", "O -0.142 -0.397 -0.554", "Si -0.059 -1.649 -1.592", "O 2.003 -0.928 0.820", "Si 3.525 -0.660 0.283", "N 1.121 1.606 0.133", "Si 0.757 2.052 -1.483", "F 0.982 0.745 2.436", "O -1.593 1.368 1.365", "O -3.443 0.314 -1.461", "O -3.055 -0.712 0.923", "H -0.149 -2.115 1.626", "H -1.469 -1.097 1.544", "H -0.485 -2.918 -0.940", "H -0.964 -1.380 -2.737", "H 1.315 -1.851 -2.120", "H 4.291 -1.919 0.461", "H 4.200 0.415 1.057", "H 3.558 -0.290 -1.155", "H -3.327 -0.097 -0.541", "H 1.364 3.394 -1.719", "H -0.699 2.185 -1.777", "H 1.319 1.136 -2.511", "H 1.522 2.326 0.729", "H -1.652 1.955 0.599", "H -3.841 -0.776 1.484", "H -0.405 -1.045 2.841", "H -2.272 0.629 1.192", "H -2.606 0.773 -1.626"], "intermediate 3": ["N 1.219 -0.145 -1.784", "Si 0.545 0.840 -0.135", "O -0.052 1.764 1.245", "Si 0.545 1.770 2.759", "O -0.774 -0.349 -0.042", "Si -2.158 -0.188 0.819", "N 1.613 -0.238 0.865", "Si 1.279 -1.835 1.354", "F 1.880 1.923 -0.399", "O -0.432 1.806 -1.256", "O -1.935 0.565 -3.132", "O -1.404 -2.071 -2.059", "H 2.164 0.178 -1.999", "H 1.278 -1.156 -1.646", "H -0.180 2.842 3.503", "H 1.993 2.111 2.832", "H 0.335 0.517 3.530", "H -1.961 -0.202 2.289", "H -3.006 -1.365 0.481", "H -2.930 1.030 0.464", "H -1.806 -0.376 -2.901", "H 2.469 -2.365 2.084", "H 0.118 -1.977 2.275", "H 1.021 -2.792 0.233", "H 2.584 0.054 0.951", "H 0.035 2.606 -1.529", "H -0.614 -2.490 -2.430", "H 0.648 0.016 -2.617", "H -1.077 -1.522 -1.303", "H -1.398 1.049 -2.450"], "saddle 4": ["N 0.079 0.499 -1.517", "Si -0.230 0.258 0.440", "O -1.508 1.449 0.295", "Si -1.536 3.071 0.382", "O -1.300 -1.056 0.004", "Si -2.900 -1.280 0.141", "N 1.188 -1.005 0.497", "Si 0.718 -2.692 0.702", "F 0.970 1.534 0.614", "O -0.412 0.106 2.168", "O 2.623 -0.875 -1.574", "O 3.353 1.588 -0.792", "H -0.771 0.271 -2.034", "H 0.322 1.466 -1.744", "H -0.713 3.716 -0.679", "H -1.069 3.590 1.697", "H -2.941 3.524 0.195", "H -3.436 -0.866 1.467", "H -3.182 -2.732 -0.027", "H -3.671 -0.552 -0.904", "H 3.233 -1.627 -1.575", "H 1.964 -3.417 1.087", "H -0.267 -2.951 1.775", "H 0.269 -3.270 -0.583", "H 1.828 -0.727 1.247", "H -1.139 0.651 2.494", "H 3.210 0.665 -1.139", "H 0.838 -0.087 -1.888", "H 2.558 1.718 -0.238", "H 1.919 -0.969 -0.512"], "intermediate 4": ["N 0.236 0.590 -1.925", "Si 0.669 -0.392 -0.283", "O 1.123 -1.194 1.187", "Si 0.890 -2.635 1.892", "O -0.963 -1.028 -0.291", "Si -1.736 -2.277 -0.979", "N -0.088 1.083 0.770", "Si -1.652 0.749 1.569", "F 1.203 -1.677 -1.293", "O 2.207 0.448 -0.366", "O -0.411 3.145 -1.016", "O 2.220 3.212 -0.695", "H -0.444 0.086 -2.498", "H -0.150 1.543 -1.749", "H 1.573 -2.628 3.214", "H 1.460 -3.755 1.092", "H -0.545 -2.946 2.127", "H -1.783 -2.146 -2.464", "H -3.135 -2.293 -0.476", "H -1.120 -3.593 -0.663", "H -1.098 3.771 -0.746", "H -1.644 -0.511 2.331", "H -1.838 1.857 2.547", "H -2.754 0.836 0.593", "H -0.222 1.945 0.156", "H 2.780 0.174 0.362", "H 1.230 3.327 -0.801", "H 1.073 0.710 -2.500", "H 2.303 2.240 -0.555", "H 0.615 1.359 1.462"], "saddle 5": ["N 0.425 -0.329 2.460", "Si 0.505 0.115 0.486", "O 0.644 1.802 0.910", "Si -0.546 2.894 1.105", "O 0.759 0.332 -1.223", "Si 1.471 1.477 -2.120", "N 0.568 -1.886 0.145", "Si 0.705 -2.333 -1.580", "F 2.213 -0.072 0.738", "O -1.175 0.057 0.431", "O -2.415 0.525 -1.790", "O -2.185 -2.039 1.112", "H -0.403 0.103 2.877", "H 0.373 -1.326 2.684", "H -1.431 2.589 2.263", "H 0.099 4.208 1.386", "H -1.406 3.080 -0.093", "H 1.570 0.978 -3.519", "H 2.848 1.813 -1.665", "H 0.694 2.746 -2.153", "H -1.718 -0.986 0.812", "H -0.454 -1.837 -2.342", "H 0.661 -3.822 -1.618", "H 2.010 -1.921 -2.129", "H -0.308 -2.275 0.540", "H 1.339 -2.308 0.673", "H -1.926 0.050 -2.476", "H -1.881 0.353 -0.936", "H -2.278 -2.034 2.075", "H 1.244 0.040 2.949"], "intermediate 5": ["N 0.480 -0.312 2.499", "Si 0.518 0.156 0.523", "O 0.689 1.843 0.961", "Si -0.532 2.906 1.130", "O 0.763 0.379 -1.193", "Si 1.490 1.509 -2.094", "N 0.608 -1.867 0.160", "Si 0.739 -2.291 -1.571", "F 2.236 -0.041 0.745", "O -1.142 0.092 0.500", "O -2.459 0.445 -1.641", "O -2.212 -2.027 1.338", "H -0.307 0.169 2.939", "H 0.360 -1.307 2.706", "H -1.425 2.600 2.283", "H 0.083 4.236 1.410", "H -1.379 3.075 -0.079", "H 1.556 1.020 -3.498", "H 2.883 1.811 -1.659", "H 0.745 2.799 -2.107", "H -1.803 -1.124 0.989", "H -0.431 -1.800 -2.320", "H 0.713 -3.780 -1.634", "H 2.036 -1.854 -2.120", "H -0.244 -2.285 0.560", "H 1.396 -2.275 0.675", "H -2.000 -0.056 -2.330", "H -1.875 0.311 -0.790", "H -2.820 -2.318 0.643", "H 1.333 -0.012 2.976"], "saddle 6": ["N 0.471 -0.211 2.471", "Si 0.400 0.414 0.551", "O 0.391 2.043 1.080", "Si -0.843 3.106 1.104", "O 0.597 0.673 -1.151", "Si 1.785 1.345 -2.032", "N 0.788 -2.041 0.081", "Si 0.645 -2.426 -1.615", "F 2.099 0.254 0.703", "O -1.173 -0.014 0.499", "O -2.615 0.371 -1.571", "O -2.031 -2.207 1.474", "H -0.394 0.054 2.947", "H 0.562 -1.225 2.571", "H -1.895 2.740 2.092", "H -0.296 4.432 1.499", "H -1.494 3.259 -0.224", "H 1.296 1.497 -3.430", "H 3.030 0.532 -2.088", "H 2.163 2.699 -1.537", "H -1.698 -1.312 1.075", "H -0.653 -1.936 -2.123", "H 0.695 -3.895 -1.871", "H 1.775 -1.817 -2.350", "H 0.045 -2.454 0.653", "H 1.689 -2.289 0.494", "H -2.021 0.571 -2.307", "H -1.987 0.229 -0.762", "H -2.582 -2.601 0.783", "H 1.250 0.208 2.984"], "the products' complex": ["N 1.273 0.644 1.883", "Si 0.066 -0.686 0.962", "O 0.620 -1.775 2.118", "Si 0.364 -3.381 2.345", "O 1.081 -0.476 -0.369", "Si 1.343 -1.412 -1.696", "N 0.639 2.392 -1.485", "Si -0.495 2.027 -2.745", "F -0.768 -1.981 0.127", "O -1.212 0.238 1.213", "O -3.476 -0.221 0.033", "O -1.020 2.852 0.861", "H 1.242 1.560 1.427", "H 0.980 0.789 2.853", "H 1.095 -3.763 3.580", "H 0.892 -4.196 1.223", "H -1.073 -3.700 2.541", "H 2.479 -0.798 -2.429", "H 1.713 -2.801 -1.328", "H 0.173 -1.439 -2.607", "H -2.577 -0.061 0.485", "H -1.523 1.119 -2.186", "H 0.089 1.367 -3.947", "H -1.118 3.300 -3.183", "H 1.350 3.096 -1.688", "H -1.114 1.866 1.038", "H -0.442 2.865 0.065", "H 2.252 0.348 1.905", "H -3.911 0.643 0.038", "H 1.079 1.584 -1.036"], "saddle 7": ["N -1.692 -1.996 -0.401", "Si -0.929 -0.558 0.131", "O -0.022 -0.494 1.544", "Si -0.339 0.222 2.992", "O -1.049 0.938 -0.660", "Si -2.346 1.922 -0.919", "N 0.623 -0.905 -0.922", "Si 0.546 -0.401 -2.615", "F -2.382 -0.159 1.037", "O 1.341 2.434 0.184", "O 2.500 -1.958 1.725", "O 2.718 0.134 0.045", "H -1.273 -2.677 -1.024", "H -2.621 -2.263 -0.090", "H -0.830 1.611 2.824", "H 0.942 0.259 3.740", "H -1.321 -0.551 3.791", "H -2.704 2.695 0.295", "H -3.526 1.155 -1.385", "H -1.946 2.877 -1.982", "H 0.865 -1.900 -0.860", "H 0.996 1.001 -2.742", "H -0.808 -0.554 -3.195", "H 1.480 -1.264 -3.385", "H 0.495 2.056 -0.117", "H 1.950 1.645 0.152", "H 2.753 -1.211 1.117", "H 1.545 -1.791 1.822", "H 3.391 0.109 -0.651", "H 1.643 -0.375 -0.452"], "intermediate 6": ["N 1.570 1.624 0.849", "Si 0.099 1.135 0.094", "O -0.475 1.768 -1.342", "Si -1.647 2.847 -1.745", "O -0.804 -0.122 0.711", "Si -2.018 -0.249 1.807", "N 1.073 -0.204 -0.968", "Si 0.184 -0.862 -2.376", "F -0.786 2.296 1.026", "O -0.454 -3.645 0.203", "O 1.975 -0.648 2.725", "O 1.713 -2.285 0.678", "H 1.950 0.205 -1.311", "H 1.579 2.496 1.372", "H -1.295 4.222 -1.312", "H -2.955 2.470 -1.153", "H -1.766 2.828 -3.223", "H -3.233 0.481 1.368", "H -1.610 0.246 3.145", "H -2.347 -1.693 1.915", "H 2.513 -2.765 0.419", "H 0.767 -2.187 -2.694", "H -1.244 -1.019 -2.045", "H 0.377 0.038 -3.531", "H 0.400 -3.120 0.394", "H -1.152 -3.160 0.667", "H 1.909 -1.327 1.980", "H 1.831 0.196 2.247", "H 2.479 1.444 0.429", "H 1.367 -1.011 -0.327"], "saddle 8": ["N 1.666 1.747 0.877", "Si 0.032 1.551 0.433", "O -0.493 2.112 -1.004", "Si -1.728 2.743 -1.884", "O -0.752 0.215 0.921", "Si -1.880 -0.498 1.874", "N 1.130 -0.239 -1.079", "Si 0.026 -0.774 -2.312", "F -0.624 2.668 1.459", "O -0.551 -3.646 0.339", "O 2.162 -0.551 2.686", "O 1.620 -2.348 0.855", "H 2.005 0.130 -1.459", "H 1.899 2.609 1.368", "H -2.302 3.924 -1.193", "H -2.788 1.724 -2.073", "H -1.189 3.152 -3.201", "H -2.805 -1.276 1.017", "H -2.651 0.527 2.620", "H -1.211 -1.403 2.836", "H 2.386 -2.889 0.617", "H 0.473 -2.011 -3.013", "H -1.290 -1.063 -1.696", "H -0.121 0.291 -3.334", "H 0.311 -3.121 0.527", "H -1.087 -3.072 -0.226", "H 1.975 -1.275 2.001", "H 2.008 0.276 2.183", "H 2.415 1.478 0.247", "H 1.367 -0.981 -0.385"]}, "run_times": ["search by a learned potential (OrbMol-v2) plus a model of solvation (30 atoms): 995 s on 32 vCPUs (AMD EPYC).", "convergence of saddles, with the descents to their ends, by B3LYP-D4 in C-PCM water, in PySCF, 17 runs (30 atoms): 94 to 1,220 s each on 16 vCPUs (AMD EPYC, Intel Xeon).", "relaxation of the lowest candidates by B3LYP-D4 in C-PCM water, in PySCF, 10 runs (30 atoms): 60 to 714 s each on 16 vCPUs (AMD EPYC, Intel Xeon).", "vibrations by B3LYP-D4 in C-PCM water, in PySCF, 16 runs (30 atoms): 589 to 1,051 s each on 32 vCPUs (AMD EPYC, Intel Xeon).", "search by a learned potential (OrbMol-v2) plus a model of solvation, 3 runs (10 to 20 atoms): 150 to 245 s each on 16 vCPUs (AMD EPYC, Intel Xeon).", "relaxation of the lowest candidates by B3LYP-D4 in C-PCM water, in PySCF (20 atoms): 224 s on 8 vCPUs (Intel Xeon).", "vibrations by B3LYP-D4 in C-PCM water, in PySCF, 2 runs (15 to 20 atoms): 123 to 406 s each on 16 vCPUs (AMD EPYC).", "relaxation of the lowest candidates by B3LYP-D4 in C-PCM water, in PySCF, 4 runs (2 to 15 atoms): 12 to 225 s each on 4 vCPUs (AMD EPYC, Intel Xeon).", "vibrations by B3LYP-D4 in C-PCM water, in PySCF, 3 runs (2 to 10 atoms): 7 to 75 s each on 4 vCPUs (AMD EPYC, Intel Xeon).", "search by a learned potential (OrbMol-v2) plus a model of solvation, 2 runs (2 to 7 atoms): 11 to 22 s each on 4 vCPUs (AMD EPYC).", "def2-TZVPD single points in PySCF, in four functionals in SMD water, and in ωB97M-V also in C-PCM and a vacuum, 16 runs (30 atoms): 516 to 1,069 s each on 8 vCPUs (AMD EPYC, Intel Xeon).", "def2-TZVPD single points in PySCF, in four functionals in SMD water, and in ωB97M-V also in C-PCM and a vacuum, 5 runs (2 to 20 atoms): 11 to 316 s each on 4 vCPUs (AMD EPYC, Intel Xeon)."]}